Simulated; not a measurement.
{"fragment": "SiF4", "formula": "SiF4", "face": "CoSi₂(111)", "about": "Part of a network of reactions for the thermal atomic layer deposition of CoSi2 on itself. The slab was cut from the crystal at rev-vdW-DF2's lattice (a = 5.349 Å), and is 10.7 Å thick, with its lowest 50% of atoms held and Si outermost. In rev-vdW-DF2 it had the lowest surface energy of 18 endings of 9 low-index faces that aren't polar, each in its smallest cell, at chemical potentials midway between those of the film's equilibria with its two neighbouring solids. In rev-vdW-DF2's tests of this slab with Cl, CO and an adatom, a finer k-mesh than the energies' moved an energy of adsorption by up to 0.02 eV (1.6%), a wider cell (where the site was the same) by 0.01 eV (1.2%), and more held layers by 0.09 eV (7.5%), where the percentages are of those energies' mean size.", "method": "Plane-wave PAW DFT. rev-vdW-DF2 made the structures and vibrations, from starts that learned potentials proposed, and r²SCAN+rVV10, optB88-vdW and RPBE are single points on those structures. optB88-vdW is close kin to rev-vdW-DF2, so their agreement shows little, and RPBE has no dispersion, so it binds large fragments too weakly. A star marks what is adsorbed. Each fragment is alone in its cell on a clean face, where a film that grows is crowded and rough. Energies are electronic, with no zero-point energy unless they say so. The slab is Co36Si72, with its lowest 54 atoms held, in a cell of 1.12 nm² by 30 Å, with a dipole correction. Its k-mesh is 2×2 shifted for structures and 3×3 shifted for energies, which are extrapolated from a Gaussian smearing of 0.2 eV. Each energy had a search for lower electronic states. rev-vdW-DF2's also tested for a magnet, and the other methods have spin only where it found one. Free molecules and solids were relaxed in rev-vdW-DF2 too, in cells and meshes of their own, and each method has one cutoff for them and the slab. Atoms count as bonded within 1.22 times the sum of their covalent radii plus 0.1 Å, and hollows of different stacking aren't told apart. Wavenumbers are with the slab held still, so by the reduced mass the stretch of a bond to one of its atoms is too low, by up to about half where that atom is much the lighter.", "search": "The learned potential PET-MAD relaxed 112 starts, which were made by bringing the free molecule down onto the face, so a form that lies behind a barrier isn't among them. It then tried 96 changes to the lowest. Another learned potential relaxed 144 more starts. DFT relaxed 5 of the proposed structures.", "known_errors": ["Against 9 binding energies of H, O and small molecules on Ru, Rh and Ir, derived from measurements, the mean absolute error was 0.33 eV (29% of the mean size) in rev-vdW-DF2, 0.49 (43%) in r²SCAN+rVV10, 0.33 (29%) in optB88-vdW and 0.29 (25%) in RPBE. In rev-vdW-DF2, all of them were too strong. RPBE's error is mostly that of NH₃ and two alkanes, which it binds too weakly or not at all. In rev-vdW-DF2, 7 differences between them of over 0.2 eV (0.61 on average) were 25% off, and 100% had the right sign. So rev-vdW-DF2 missed our pass mark (0.2 eV and 25%, with differences under 50% off and 85% right in sign). Trends between faces are barely tested. No measured case had a halogen, a precursor or a large ligand, or was on Mo or a compound.", "A random 75 early fragments were searched again, about three times as hard and from another seed. In rev-vdW-DF2 that found a state over 0.1 eV lower (3% of a mean formation energy) in 6 of them, by at most 0.8 eV. The larger ones among them had had about 50 to 65 starts on PET-MAD, where later ones have 112."], "adsorption_energy_eV": {"reaction": "SiF4(g) → SiF4*", "rev-vdW-DF2": -0.2, "r²SCAN+rVV10": -0.25, "optB88-vdW": -0.28, "RPBE": 0.08, "range": "0.36 eV, 178% of their mean size (0.08 eV without RPBE)", "signs": "differ, but only by RPBE's"}, "formation_energy_eV": {"reaction": "4 HF(g) + SiH4(g) → SiF4* + 4 H2(g)", "rev-vdW-DF2": -5.35, "r²SCAN+rVV10": -5.78, "optB88-vdW": -5.64, "RPBE": -4.55, "range": "1.23 eV, 23% of their mean size (0.43 eV without RPBE)", "signs": "agree"}, "desorption": {"about": "Whole, by detailed balance with an ideal gas, assuming that every collision sticks with no barrier, on 15 sites a nm². It may react sooner. The adsorbate's atoms vibrate harmonically on a rigid slab, with imaginary modes and those under 50 cm⁻¹ raised to that, which understates the entropy of what is loosely bound.", "°C": [200, 300, 400], "rev-vdW-DF2_zero_point_change_on_adsorbing_eV": 0.02, "free_energy_of_adsorption_at_10_Pa_eV": {"rev-vdW-DF2": [0.87, 1.08, 1.28], "r²SCAN+rVV10": [0.83, 1.03, 1.24], "optB88-vdW": [0.8, 1.0, 1.21]}, "log10_rate_constant_per_s": {"rev-vdW-DF2": [13.2, 13.4, 13.4], "r²SCAN+rVV10": [12.7, 13.0, 13.1], "optB88-vdW": [12.4, 12.7, 12.9], "range": [0.8, 0.7, 0.5]}, "unbound_at_this_structure_or_too_weakly_bound_for_a_rate_in": ["RPBE"]}, "in_rev-vdW-DF2": {"bonded": "no bond to the slab", "bonds_to_the_slab_Å": "none, and the nearest contact is 3.67 Å", "own_bonds_Å": {"F1–Si2": 1.57, "Si2–F3": 1.57, "Si2–F4": 1.57, "Si2–F5": 1.57}, "bader_charge_e": -0.05, "bader_charges_e": {"F1": -0.85, "Si2": 3.31, "F3": -0.85, "F4": -0.83, "F5": -0.85}, "work_function_eV": {"clean": 5.15, "with_it": 5.15}, "largest_move_of_a_slab_atom_Å": 0.01, "wavenumbers_cm-1": "10 14 19 34 40 40 249 250 358 365 365 752 976 976 981", "structure_Å": "F1 0.00 0.00 3.13; Si2 1.29 -0.75 3.65; F3 2.58 0.00 3.14; F4 1.28 -0.75 5.22; F5 1.29 -2.23 3.13"}, "run_times": ["a search for a fragment's poses with the learned potential PET-MAD (113 atoms): 612 s on 16 vCPUs (AMD EPYC).", "relaxations with a learned potential, and not DFT (113 atoms): 18 s on one shared H100.", "rev-vdW-DF2 relaxation of a slab, 6 runs (108 to 113 atoms): 32 to 835 s each on 16 vCPUs (AMD EPYC, Intel Xeon).", "rev-vdW-DF2 single point on a slab, with a search for lower electronic states, 3 runs (108 to 113 atoms): 27 to 531 s each on 16 vCPUs (AMD EPYC, Intel Xeon).", "r²SCAN+rVV10 single point on a slab, with a search for lower electronic states, 2 runs (108 to 113 atoms): 159 to 589 s each on 16 vCPUs (AMD EPYC, Intel Xeon).", "optB88-vdW single point on a slab, with a search for lower electronic states, 2 runs (108 to 113 atoms): 43 to 251 s each on 16 vCPUs (AMD EPYC, Intel Xeon).", "RPBE single point on a slab, with a search for lower electronic states, 2 runs (108 to 113 atoms): 38 to 49 s each on 16 vCPUs (AMD EPYC).", "rev-vdW-DF2 force constants of an adsorbate by finite differences in the DFT code (113 atoms): 661 s on 16 vCPUs (AMD EPYC)."]}